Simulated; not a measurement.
{"formula": "BiB2O4F", "space_group": "P3_2", "property": "point defect", "of": {"defect": "S on F's site"}, "method": {"name": "r²SCAN supercell at one k-point, searched from several starting structures in PBEsol, relaxed in VASP, given its energies by single points in our DFT code, corrected for its size, and set against HSE06's band edges", "program": "VASP 6.6.1 for the supercells' structures, with our DFT code for their energies, our DFT code for the band edges and the permittivity, and pydefect 0.10.1 for the correction", "known_error": "Twenty-four acceptors' levels were 0.26 eV from measured ones on average, and mostly too deep, and localised holes were up to 0.8 eV too deep; formation energies were 0.5 eV off for Schottky and Frenkel pairs, nearly all in halides, and a like calculation of neutral oxygen vacancies was 0.8 eV off. All those tests but the oxygen vacancies' had VASP's energies for the supercells, and not our DFT code's. The cells weren't relaxed again in our DFT code, which would usually change the energies only slightly. A capture's relaxation and emission peak are more sensitive to that."}, "notes": ["Charges from +3 to −1 were calculated, in a supercell of 72 atoms whose images lie 9.3 Å apart. There, at one mean-value k-point, away from Γ, VASP relaxed 18 defect structures with PBEsol, and then, with r²SCAN, the best at each charge that the defect held. A relaxation stops, often at its first step in the second functional, once it is predicted to gain under 4 meV more in the first or 8 meV in the second, and that gain is counted. One that runs out of steps may have up to 50 meV left. The size correction (after Kumagai and Oba) uses a static permittivity of 12.3 to 14.9 by axis.", "The remaining notes are on the crystal's structure and ground state.", "With spin–orbit coupling a gap in r²SCAN is usually too narrow, so it needn't be nearer the real one than the gap without."], "caution": "Some of these results are doubtful; see the notes after them.", "values": {"host_band_gap_eV": 5.95, "stable_charges": null, "transition_levels": [{"charges": "+3/+2", "above_valence_band_eV": null, "below_conduction_band_eV": null}, {"charges": "+2/+1", "above_valence_band_eV": null, "below_conduction_band_eV": null}, {"charges": "+1/0", "above_valence_band_eV": null, "below_conduction_band_eV": null}, {"charges": "0/-1", "above_valence_band_eV": 2.38, "below_conduction_band_eV": 3.57, "kind": "hole localised at the defect"}], "formation_energy_with_fermi_level_at_valence_band_top_eV": {"+3": null, "+2": -0.58, "+1": null, "0": 2.65, "-1": 5.04}, "formation_energy_with_fermi_level_in_mid_gap_eV": 2.06, "growth_for_these_energies": {"favours_the_defect": "most", "chemical_potentials_from_elements_at_0_K_eV": {"S": 0.0, "F": -3.23}, "in_equilibrium_with": ["elemental S", "solid BiB₃O₆ from the Materials Project", "solid Bi₂S₃ from the Materials Project"]}, "unpaired_electrons": {"+3": null, "+2": 1, "+1": null, "0": 1, "-1": 0}, "capture_of_a_carrier": {"charge_before": 0, "captures": "electron", "zero_phonon_line_eV": 3.57, "relaxation_energy_eV": 0.95, "mean_phonon_energy_meV": 64, "huang_rhys_factor": 15.0, "classical_barrier_to_nonradiative_capture_eV": 1.8, "emission_peak_if_radiative_eV": 2.62, "emission_width_at_300_K_eV": 0.63}}, "structure": {"cell": {"a": 6.722, "c": 6.47}, "sites": [["Bi", "3a", 0.0393, 0.4331, 0], ["B", "3a", 0.017, 0.3965, 0.4506], ["B", "3a", 0.0237, 0.9035, 0.0018], ["O", "3a", 0.0375, 0.0946, 0.886], ["O", "3a", 0.149, 0.5914, 0.3149], ["O", "3a", 0.1529, 0.3528, 0.6007], ["O", "3a", 0.3108, 0.1089, 0.6404], ["F", "3a", 0.5763, 0.1445, 0.9025]], "relaxed_in": "r²SCAN", "starting_structure": "a measured one from the Crystallography Open Database"}, "ground_state": {"method": "r²SCAN", "program": "our DFT code", "energy_above_hull_meV_per_atom": 0, "magnetic_order": "none"}, "notes_on_the_results": {"notes": ["Aligned by the mean electrostatic potential, HSE06's valence-band top lies 0.77 eV below r²SCAN's, and its conduction-band bottom 0.26 eV above r²SCAN's, whose gap is 4.92 eV with the supercell's settings. These values leave out spin–orbit coupling, which narrows the ground state's gap by 0.91 eV. Unless it is said below, a deep level stays put while those edges move, so its depth changes by that edge's shift.", "The formation energies and levels are from single points in our DFT code with r²SCAN, at the same k-point, on the structures that VASP relaxed: the perfect cell's and the defect's at charges of +3, +2, +1, 0 and −1, and also as the trapped hole distorts it. The elements' energies are our DFT code's too, as the chemical potentials are. The structures, the spins, the orbitals that decide which states count and the relaxation that follows a capture are VASP's. So are r²SCAN's own gap and band edges above, and the energy by which the perfect crystal traps a carrier, which therefore compares only roughly with the energies here.", "The level (+1/0) isn't settled, since if the localised hole comes out too deep, it comes out too near the valence band. At the level (0/−1) the hole is localised on a single S (one with 1 B and 2 Bi neighbours). Its energy is taken from the orbital that it empties, in the distorted cell with that orbital filled, since r²SCAN would spread it out, and moves with the valence-band top from r²SCAN to HSE06.", "At a charge of −1, it has 1 B at 1.88 Å and 2 Bi at 2.66 to 2.76 Å, where F had 1 B at 1.44 Å and 1 Bi at 2.79 Å, and lies 0.4 Å off the site. At a charge of +1, it has 1 F at 1.68 Å and 1 B at 2.03 Å, where F had 1 B at 1.44 Å, and lies 0.7 Å off the site, and one F atom has moved 1.0 Å towards the defect's site. At a charge of +2, with one unpaired electron and 48% of the atoms' spin on one S, it has 1 F at 1.66 Å, where F had 1 B at 1.44 Å (of which 1 B is now 2.64 Å away), and lies 0.9 Å off the site. At a charge of +3, with two unpaired electrons and 49% of the atoms' spin on one S, it has 1 O at 1.60 Å, where F had 1 B at 1.44 Å (of which 1 B is now 2.48 Å away), and lies 1.1 Å off the site, and one O atom has moved 0.9 Å towards the defect's site. At a charge of 0 the defect has the localised hole. 69% of its orbital is on one S, with 8% on one O nearby. The S's bond to B, of 1.88 Å, lengthens by 0.03 Å, and its 2 bonds to Bi, of 2.66 to 2.76 Å, lengthen by 0.10 Å.", "At a charge of 0 the defect can capture an electron from the conduction-band bottom, which frees 3.57 eV. The atoms then move, by 3.6 amu^½ Å in mass-weighted distance, and give 0.95 eV to phonons, so the emission peaks at 2.62 eV. Of that relaxation, 0.43 eV is the correction for the cell's size, mostly for the ions' polarisation beyond it. The motion and its forces are only those within the cell. By the forces that set off that motion, the phonons' mean energy is 64 meV, and so the Huang–Rhys factor is 15. That makes the band 0.58 eV wide at half its height in the cold, and 0.63 eV at 300 K. The two states' parabolas cross 1.8 eV up, which is the classical barrier to capture without light. Any error in HSE06's gap passes into these energies. Stiff modes rule the phonons' mean energy, so the Huang–Rhys factor is a lower bound. The electron is taken from its band's edge, though by this method it first traps itself in this crystal, by 1.07 eV, which would lower the zero-phonon line by as much. In our tests in GaN, this method's emission peaks were 0.15 to 0.9 eV too low.", "The spin isn't settled, since with no unpaired electrons the charge of +3 lies only about 0.02 eV higher than with two.", "By this method a hole also traps itself in the perfect crystal, by 0.90 eV, so no more than the rest of its depth binds it to the defect.", "F₂ and O₂ are taken as no richer than at 1000 K and 1 bar, and all else is at 0 K. With the Fermi level near enough to the valence-band top, or less than 0.92 eV below the conduction-band bottom, its energy is below zero, so it would form until it had pushed the Fermi level back.", "The size correction reaches 1.5 eV, so the energy at a charge of +3 is less sure. By this method, the last hole at a charge of +3 is bound hardly more deeply, if at all, than one that traps itself in the perfect crystal, which gains 0.90 eV with its self-interaction avoided. So it may belong or pass to the host, and that charge may not be stable. The charge +1 came out stable by no more than this method's error, so it may not be stable at all. Each charge's spin was chosen at a k-point that splits degenerate levels, and in PBEsol unless another came close there, so a higher one may be the true one. Only the nearest neighbours are listed, so longer bonds may be left out. In such a compound of Bi, HSE06's gap may be too wide as well as too narrow, and the levels' depths err with it. The edges' error also passes into the formation energies of charged states, and of those with a shallow or localised carrier.", "With two or more holes, this defect may have a lower structure than the search found, since the atoms around it can then bond or move in more ways than were tried. So the values that this is likeliest to change aren't given, and the others are for the structures that were found.", "The remaining notes are on the crystal's structure and ground state.", "Without spin–orbit coupling, a wide gap in r²SCAN of an oxide of Bi is typically within about 10% of the measured edge of absorption."]}, "run_times": {"this_property": ["Our DFT code, r²SCAN single point, 8 runs: from 18 s (24 atoms, 4×4×4 k-mesh) to 76 s (72 atoms, 1 k-point, spin-polarised, charged cell) on 4 vCPUs, summing to 5.8 min.", "Our DFT code, HSE06 single point with band energies (24 atoms, 3×3×3 k-mesh, bands at 4 k-points): 93 s on 16 vCPUs (AMD EPYC).", "Our DFT code, r²SCAN single point with band energies, 2 runs (24 atoms, 96 k-points): 23 s (bands at 4 k-points) and 59 s (bands at 13 k-points) on 4 vCPUs.", "Our DFT code, r²SCAN DFPT Γ-point phonons, permittivity and Born charges with their ground state (24 atoms, 4×4×4 k-mesh, further k-points of its own for the field's response): 48 s on 16 vCPUs (AMD EPYC).", "pydefect, finite-size charge corrections, 29 runs: 2 to 6 s each on 4 vCPUs (AMD EPYC), summing to 84 s.", "Its runs, timed or not, include those on the perfect crystal, and any on an element, but not those behind its hull of competing phases."]}}